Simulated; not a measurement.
{"fragment": "CH3N(CH3)CH2CHNCH3", "formula": "C5H12N2", "face": "Ni₂Al₃(10-11)", "about": "Part of a network of reactions for the thermal atomic layer deposition of Ni2Al3 on itself. The slab was cut from the crystal at rev-vdW-DF2's lattice (a = 4.023, c = 4.895 Å), and is 8.5 Å thick, with its lowest 56% of atoms held and Al outermost. In rev-vdW-DF2 it had the lowest surface energy of 27 endings of 9 low-index faces that aren't polar, each in its smallest cell, at chemical potentials midway between those of the film's equilibria with its two neighbouring solids. In rev-vdW-DF2's tests of this slab with Cl, CO and an adatom, a finer k-mesh than the energies' moved an energy of adsorption by up to 0.01 eV (0.9%), a wider cell (where the site was the same) by 0.01 eV (0.9%), and more held layers by 0.04 eV (2.9%), where the percentages are of those energies' mean size.", "method": "Plane-wave PAW DFT. rev-vdW-DF2 made the structures and vibrations, from starts that learned potentials proposed, and r²SCAN+rVV10, optB88-vdW and RPBE are single points on those structures. optB88-vdW is close kin to rev-vdW-DF2, so their agreement shows little, and RPBE has no dispersion, so it binds large fragments too weakly. A star marks what is adsorbed. Each fragment is alone in its cell on a clean face, where a film that grows is crowded and rough. Energies are electronic, with no zero-point energy unless they say so. The slab is Al60Ni30, with its lowest 50 atoms held, in a cell of 1.21 nm² by 25 Å, with a dipole correction. Its k-mesh is 2×2 shifted for structures and 3×3 for energies, which are extrapolated from a Gaussian smearing of 0.2 eV. Each energy had a search for lower electronic states. rev-vdW-DF2's also tested for a magnet, and the other methods have spin only where it found one. Free molecules and solids were relaxed in rev-vdW-DF2 too, in cells and meshes of their own, and each method has one cutoff for them and the slab. Atoms count as bonded within 1.22 times the sum of their covalent radii plus 0.1 Å, and hollows of different stacking aren't told apart. Wavenumbers are with the slab held still, so by the reduced mass the stretch of a bond to one of its atoms is too low, by up to about half where that atom is much the lighter.", "search": "The learned potential PET-MAD relaxed 112 starts, which were made by docking it at random sites. It then tried 96 changes to the lowest. Another learned potential relaxed 144 more starts. DFT relaxed 4 of the proposed structures.", "known_errors": ["Against 9 binding energies of H, O and small molecules on Ru, Rh and Ir, derived from measurements, the mean absolute error was 0.33 eV (29% of the mean size) in rev-vdW-DF2, 0.49 (43%) in r²SCAN+rVV10, 0.33 (29%) in optB88-vdW and 0.29 (25%) in RPBE. In rev-vdW-DF2, all of them were too strong. RPBE's error is mostly that of NH₃ and two alkanes, which it binds too weakly or not at all. In rev-vdW-DF2, 7 differences between them of over 0.2 eV (0.61 on average) were 25% off, and 100% had the right sign. So rev-vdW-DF2 missed our pass mark (0.2 eV and 25%, with differences under 50% off and 85% right in sign). Trends between faces are barely tested. No measured case had a halogen, a precursor or a large ligand, or was on Mo or a compound.", "A random 75 early fragments were searched again, about three times as hard and from another seed. In rev-vdW-DF2 that found a state over 0.1 eV lower (3% of a mean formation energy) in 6 of them, by at most 0.8 eV. The larger ones among them had had about 50 to 65 starts on PET-MAD, where later ones have 112."], "adsorption_energy_eV": {"reaction": "CH3N(CH3)CH2CHNCH3(g) → CH3N(CH3)CH2CHNCH3*", "rev-vdW-DF2": -3.04, "r²SCAN+rVV10": -3.24, "optB88-vdW": -3.16, "RPBE": -1.58, "range": "1.66 eV, 60% of their mean size (0.20 eV without RPBE)", "signs": "agree"}, "formation_energy_eV": {"reaction": "5 CH4(g) + 2 NH3(g) → CH3N(CH3)CH2CHNCH3* + 7 H2(g)", "rev-vdW-DF2": 2.96, "r²SCAN+rVV10": 3.53, "optB88-vdW": 2.77, "RPBE": 5.39, "range": "2.62 eV, 72% of their mean size (0.76 eV without RPBE)", "signs": "agree"}, "desorption": {"about": "Whole, by detailed balance with an ideal gas, assuming that every collision sticks with no barrier, on 15 sites a nm². It may react sooner. The adsorbate's atoms vibrate harmonically on a rigid slab, with imaginary modes and those under 50 cm⁻¹ raised to that, which understates the entropy of what is loosely bound.", "°C": [200, 300, 400], "rev-vdW-DF2_zero_point_change_on_adsorbing_eV": 0.05, "free_energy_of_adsorption_at_10_Pa_eV": {"rev-vdW-DF2": [-1.47, -1.15, -0.84], "r²SCAN+rVV10": [-1.68, -1.36, -1.04], "optB88-vdW": [-1.6, -1.28, -0.96], "RPBE": [-0.01, 0.31, 0.63]}, "log10_rate_constant_per_s": {"rev-vdW-DF2": [-11.8, -6.3, -2.4], "r²SCAN+rVV10": [-13.9, -8.1, -4.0], "optB88-vdW": [-13.1, -7.4, -3.4], "RPBE": [3.8, 6.6, 8.5], "range": [17.7, 14.7, 12.5], "range_without_RPBE": [2.1, 1.8, 1.6]}}, "in_rev-vdW-DF2": {"bonded": "N to 1 Al (×2); C to 1 Al", "bonds_to_the_slab_Å": {"N5–Al(s)": [1.86], "C6–Al(s)": [2.04], "N11–Al(s)": [2.17]}, "own_bonds_Å": {"C1–N5": 1.45, "N5–C6": 1.46, "C6–C8": 1.53, "C8–N11": 1.51, "N11–C12": 1.49, "N11–C16": 1.49}, "bader_charge_e": -1.58, "bader_charges_e": {"C1": 0.35, "N5": -1.36, "C6": -0.24, "C8": 0.26, "N11": -1.1, "C12": 0.26, "C16": 0.28}, "work_function_eV": {"clean": 3.87, "with_it": 3.27}, "largest_move_of_a_slab_atom_Å": 0.32, "wavenumbers_cm-1": "63 89 121 144 169 187 211 232 257 283 294 310 358 415 428 494 594 609 782 846 907 964 993 1019 1032 1076 1084 1104 1134 1151 1178 1203 1271 1280 1336 1374 1392 1403 1412 1419 1422 1437 1440 1446 1458 2753 2823 2850 2867 2908 2913 2947 2955 2982 2991 3007 3029", "poses_and_their_eV_above_it_on_the_structures_mesh": [["N to 1 Al (×2); C to 1 Al", 0.0], ["N to 2 Al; C to 1 Al; N to 1 Al", 0.07], ["N to 2 Al; C to 1 Al; N to 1 Al", 0.15], ["N to 2 Al; C to 1 Al; N to 1 Al", 0.27]], "structure_Å": "C1 0.00 0.00 3.18; H2 -0.41 0.60 4.02; H3 0.02 -1.06 3.53; H4 1.04 0.32 3.03; N5 -0.76 0.16 1.96; C6 -2.16 -0.28 2.04; H7 -2.21 -1.28 2.53; C8 -3.13 0.58 2.84; H9 -4.11 0.08 2.80; H10 -2.86 0.67 3.91; N11 -3.35 2.00 2.35; C12 -2.27 2.85 2.94; H13 -2.33 2.80 4.04; H14 -2.40 3.89 2.60; H15 -1.30 2.47 2.60; C16 -4.64 2.48 2.91; H17 -4.64 2.37 4.01; H18 -5.47 1.88 2.49; H19 -4.79 3.53 2.65; Al(s) -0.07 0.18 0.23; Al(s) -2.82 -0.65 0.14; Al(s) -3.38 2.23 0.20"}, "run_times": ["a search for a fragment's poses with the learned potential PET-MAD (109 atoms): 1,040 s on 16 vCPUs (Intel Xeon).", "relaxations with a learned potential, and not DFT (109 atoms): 19 s on one shared H100.", "rev-vdW-DF2 relaxation of a slab, 5 runs (90 to 109 atoms): 31 to 169 s each on 16 vCPUs (AMD EPYC, Intel Xeon).", "rev-vdW-DF2 single point on a slab, with a search for lower electronic states, 4 runs (90 to 109 atoms): 43 to 756 s each on 16 vCPUs (AMD EPYC, Intel Xeon).", "r²SCAN+rVV10 single point on a slab, with a search for lower electronic states, 2 runs (90 to 109 atoms): 112 to 135 s each on 16 vCPUs (AMD EPYC).", "optB88-vdW single point on a slab, with a search for lower electronic states, 2 runs (90 to 109 atoms): 32 to 73 s each on 16 vCPUs (AMD EPYC).", "RPBE single point on a slab, with a search for lower electronic states, 2 runs (90 to 109 atoms): 42 to 47 s each on 16 vCPUs (AMD EPYC).", "rev-vdW-DF2 force constants of an adsorbate by finite differences in the DFT code, 4 runs (109 atoms): 481 to 771 s each on 16 vCPUs (AMD EPYC, Intel Xeon)."]}